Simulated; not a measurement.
{"formula": "Tl3TeS3", "space_group": "C2/m", "property": "plasma frequency and Fermi velocity", "method": {"name": "r²SCAN+rVV10", "program": "The DFT code and BoltzTraP2 26.3.1", "known_error": "In our tests on 28 metals, its plasma frequencies missed the measured ones by 13% in the median and were mostly too high, most of all in the magnets Fe and FeSn, at 1.7 and 2.6 times the measured."}, "notes": ["BoltzTraP2 interpolated the bands from 402 irreducible k-points. The sums over the Fermi surface are at 300 K, without spin–orbit coupling. The plasma frequency is Drude's, unscreened. All electrons are taken to have one mean free path λ, which isn't calculated. Correlations that make electrons heavier are left out."], "caution": "Some of these results are doubtful; see the notes after them.", "structure": {"cell": {"a": 13.975, "b": 8.365, "c": 8.029, "beta": 118.11}, "sites": [["Tl", "4g", 0, 0.2418, 0], ["Tl", "4h", 0, 0.2493, 0.5], ["Tl", "4i", 0.2682, 0, 0.9996], ["Te", "4i", 0.2449, 0, 0.47], ["S", "4i", 0.0421, 0, 0.783], ["S", "8j", 0.2364, 0.2145, 0.2674]], "relaxed_in": "r²SCAN+rVV10", "starting_structure": "a calculated one from the Alexandria database"}, "values": {"plasma_frequency_eV": 0.45, "rms_fermi_velocity_1e5_m_per_s": 1.77, "resistivity_times_mean_free_path_1e-16_ohm_m2": 455, "lowest_plasma_frequency_eV": 0.26, "highest_plasma_frequency_eV": 0.57, "resistivity_times_mean_free_path_along_best_axis_1e-16_ohm_m2": 311, "resistivity_times_mean_free_path_along_worst_axis_1e-16_ohm_m2": null}, "ground_state": {"method": "r²SCAN+rVV10", "program": "dft", "energy_above_hull_meV_per_atom": 74, "magnetic_order": "none"}, "notes_on_the_results": {"notes": ["The plasma frequency is 0.57 eV at 26° from [101], 0.47 along b and 0.26 at 7° from [10−1], with a root mean square of 0.45. On their own k-mesh, these sums have 0.073 states per eV and atom at the Fermi level.", "The resistivity times λ is 311 × 10⁻¹⁶ Ω m² at 25° from [101], 385 along b and 1300 at 8° from [10−1], with a harmonic mean of 455. A product of over 999 isn't given as a value, since it is only rough, and the k-mesh's noise can make it far too low.", "In this method it has few carriers, whose number rests on a slight overlap of the bands, so these figures are only rough.", "The remaining notes are on the crystal's structure and ground state.", "The ground state's bands, in r²SCAN+rVV10, touch or overlap only slightly, and that functional can close a real gap."]}, "run_times": {"this_property": ["r²SCAN+rVV10 single point with band energies, 5 runs (14 atoms, 5×5×5 k-mesh): from 16 s (bands at 56 k-points) to 41 s (bands at 320 k-points) on 16 vCPUs (Intel Xeon), summing to 2.5 min.", "BoltzTraP2, band interpolation and Boltzmann transport, 3 runs (14 atoms, 3 bands): from 2 s (56 irreducible k-points) to 3 s (402 irreducible k-points) on 4 vCPUs (AMD EPYC), summing to 7 s.", "Together these used 41 vCPU-minutes."]}}